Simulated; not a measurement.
{"formula": "Mg4MnNb3N8", "space_group": "R-3m", "property": "Bader charges", "method": {"name": "r²SCAN, with Bader's analysis of the density", "program": "our DFT code", "known_error": "In our tests on over 100 crystals, our DFT code's and VASP's mean charges of an element differed by 0.01 e in the median, and by about 0.3 e at most, in perchlorates, where our DFT code's match a calculation with all the electrons."}, "notes": ["A Bader charge is not an oxidation state: in a salt it's usually smaller, and in an alloy it also counts how the atoms share the space.", "Our own script averages the atoms' charges, and gives any maximum of the density on a bond between two like atoms of a non-metal or metalloid to those atoms.", "Electrons between the atoms, as in an electride, count as an atom's unless the density has a maximum there.", "The remaining notes are on the crystal's structure and ground state.", "r²SCAN can give a metal moments that are too large, or that the real one lacks, and can choose the wrong order."], "caution": "The crystal's structure or ground state is in some doubt; see the notes after the results.", "values": {"mean_charges_e": {"Mg": 1.72, "Mn": 1.47, "Nb": 2.27, "N": -1.9}, "mean_basin_volumes_Å3": {"Mg": 4.6, "Mn": 8.5, "Nb": 9.9, "N": 13.6}}, "structure": {"cell": {"a": 6.141, "c": 15.227}, "sites": [["Mg", "3a", 0, 0, 0], ["Mg", "9e", 0.5, 0, 0], ["Mn", "3b", 0, 0, 0.5], ["Nb", "9d", 0.5, 0, 0.5], ["N", "6c", 0, 0, 0.2472], ["N", "18h", 0.1693, 0.8307, 0.5791]], "relaxed_in": "r²SCAN", "starting_structure": "a calculated one from the Alexandria database"}, "ground_state": {"method": "r²SCAN", "program": "our DFT code", "energy_above_hull_meV_per_atom": 77, "magnetic_order": "ferromagnetic"}, "notes_on_the_results": {"notes": ["The remaining notes are on the crystal's structure and ground state.", "Without a U, r²SCAN may turn an insulating nitride with moments into a metal: in our tests HSE06 opened a gap of over 0.3 eV in 12 of 40 such metals."]}, "run_times": {"this_property": ["Our DFT code, r²SCAN single point with Bader charges (16 atoms, 12×12×12 k-mesh, spin-polarised): 2.1 min on 16 vCPUs (Intel Xeon)."]}}